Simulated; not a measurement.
{"formula": "W4Mo4Cr", "space_group": "Fmmm", "property": "plasma frequency and Fermi velocity", "method": {"name": "r²SCAN", "program": "The DFT code and BoltzTraP2 26.3.1", "known_error": "In our tests on 28 metals, its plasma frequencies missed the measured ones by 13% in the median and were mostly too high, most of all in the magnets Fe and FeSn, at 1.7 and 2.6 times the measured."}, "notes": ["BoltzTraP2 interpolated the bands from 4677 irreducible k-points. The sums over the Fermi surface are at 300 K, without spin–orbit coupling. The plasma frequency is Drude's, unscreened. All electrons are taken to have one mean free path λ, which isn't calculated. Correlations that make electrons heavier are left out.", "The remaining notes are on the crystal's structure and ground state.", "r²SCAN puts the magnetic metals Cr, Fe and Co too low in energy beside many of their compounds, so one that has been made can seem unstable, most of all where that element is among its competing phases."], "values": {"plasma_frequency_eV": 7.1, "rms_fermi_velocity_1e5_m_per_s": 7.75, "resistivity_times_mean_free_path_1e-16_ohm_m2": 7.99, "lowest_plasma_frequency_eV": 6.78, "highest_plasma_frequency_eV": 7.38, "resistivity_times_mean_free_path_along_best_axis_1e-16_ohm_m2": 7.3, "resistivity_times_mean_free_path_along_worst_axis_1e-16_ohm_m2": 8.87}, "structure": {"cell": {"a": 4.423, "b": 9.395, "c": 13.304}, "sites": [["W", "8h", 0, 0.3354, 0], ["W", "8i", 0, 0, 0.3338], ["Mo", "16m", 0, 0.1661, 0.1646], ["Cr", "4a", 0, 0, 0]], "relaxed_in": "r²SCAN", "starting_structure": "a calculated one from the Alexandria database"}, "ground_state": {"method": "r²SCAN", "program": "dft", "energy_above_hull_meV_per_atom": 80, "magnetic_order": "none"}, "notes_on_the_results": {"notes": ["The plasma frequency is 7.38 eV along b, 7.14 along a and 6.78 along c, with a root mean square of 7.10. On their own k-mesh, these sums have 0.49 states per eV and atom at the Fermi level.", "The resistivity times λ is 7.30 × 10⁻¹⁶ Ω m² along b, 7.95 along a and 8.87 along c, with a harmonic mean of 7.99."]}, "run_times": {"this_property": ["r²SCAN single point with band energies (9 atoms, 324 k-points, bands at 121 k-points): 28 s on 4 vCPUs (AMD EPYC).", "r²SCAN single point with band energies, 12 runs (9 atoms, 324 k-points): from 11 s (bands at 259 k-points) to 33 s (bands at 891 k-points) on 16 vCPUs (AMD EPYC), summing to 3.8 min.", "BoltzTraP2, band interpolation and Boltzmann transport, 4 runs (9 atoms): from 12 s (11 bands, 121 irreducible k-points) to 37 s (12 bands, 1,781 irreducible k-points) on 4 vCPUs (AMD EPYC), summing to 87 s.", "BoltzTraP2, band interpolation and Boltzmann transport (9 atoms, 11 bands, 4,677 irreducible k-points): 74 s on 32 vCPUs (AMD EPYC).", "Together these used 1.8 vCPU-hours."]}}